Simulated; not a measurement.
{"formula": "CuScTe2", "space_group": "P3m1", "property": "Bader charges", "method": {"name": "r²SCAN+rVV10, with Bader's analysis of the density", "program": "our DFT code", "known_error": "In our tests on over 100 crystals, our DFT code's and VASP's mean charges of an element differed by 0.01 e in the median, and by about 0.3 e at most, in perchlorates, where our DFT code's match a calculation with all the electrons."}, "notes": ["Sites are numbered by element in the order of the structure's list, and are given only where an element's atoms differ by 0.05 e or more.", "A Bader charge is not an oxidation state: in a salt it's usually smaller, and in an alloy it also counts how the atoms share the space.", "Our own script averages the atoms' charges, and gives any maximum of the density on a bond between two like atoms of a non-metal or metalloid to those atoms.", "The values leave out spin–orbit coupling.", "The remaining notes are on the crystal's structure and ground state.", "r²SCAN+rVV10 puts Cu's and Ag's filled d levels too high, so such a compound's gap is typically 0.6 to 1.1 eV too narrow, and can close.", "With spin–orbit coupling a gap in r²SCAN+rVV10 is usually too narrow, so it needn't be nearer the real one than the gap without."], "caution": "The crystal's structure or ground state is in some doubt; see the notes after the results.", "values": {"mean_charges_e": {"Cu": 0.23, "Sc": 1.67, "Te": -0.95}, "charges_of_unlike_sites_e": {"Te1": -0.99, "Te2": -0.91}, "mean_basin_volumes_Å3": {"Cu": 15.8, "Sc": 12.0, "Te": 37.3}}, "structure": {"cell": {"a": 4.19, "c": 6.726}, "sites": [["Cu", "1a", 0, 0, 0], ["Sc", "1b", "1/3", "2/3", 0.3848], ["Te", "1a", 0, 0, 0.62], ["Te", "1c", "2/3", "1/3", 0.1218]], "relaxed_in": "r²SCAN+rVV10", "starting_structure": "a calculated one from the Open Quantum Materials Database"}, "ground_state": {"method": "r²SCAN+rVV10", "program": "our DFT code", "energy_above_hull_meV_per_atom": 36, "magnetic_order": "none"}, "notes_on_the_results": {"notes": ["The remaining notes are on the crystal's structure and ground state.", "Another structure of this formula, one built by analogy with a form of AgScS₂, in space group R3m, lies 28 meV per atom below the crystal."]}, "run_times": {"this_property": ["Our DFT code, r²SCAN+rVV10 single point with Bader charges (4 atoms, 450 k-points): 19 s on 4 vCPUs (AMD EPYC)."]}}